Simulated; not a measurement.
{"formula": "Ag3PuBr7", "space_group": "Cm", "property": "magnetic ground state among collinear orders", "method": {"name": "r²SCAN+rVV10", "program": "dft", "known_error": "On compounds of Ce, Yb and the actinides in our tests, it told rightly whether a magnet has a net moment or is an antiferromagnet in 29 of 41, and gave moments to 30 of 43 that have no magnetic order."}, "notes": ["The moments are spins alone, and a site's is that within a sphere whose radius is about 0.4 of its atom's shortest bond.", "A label such as Br2 counts that element's sites, in the structure's order.", "The values with spin–orbit coupling rest on a further run, with no atom moved and the spins started along c. All the others leave it out. A small change in an actinide's spin doesn't show that the coupling matters little.", "A partly filled 5f shell has several states in r²SCAN, and a calculation can end in one that is up to 0.1 eV per atom above the lowest, with another gap and another ranking of the magnetic orders.", "The moments on plutonium are the spins alone, without the orbital moment, which opposes the spin and is usually as large or larger. The real moments on plutonium, and their order, may be quite different, or they may vanish. With five 5f electrons plutonium's real moment is about 1 μB at most, and with six it is zero, so a larger spin here doesn't mean a larger real moment.", "r²SCAN puts the filled 5f levels of plutonium too high and the empty ones too low, so the real gap may be much wider than r²SCAN's, as it was by 1.5 to 2 eV in our tests of three dioxides.", "The ground state's two gaps alone don't show whether spin–orbit coupling has inverted the bands."], "caution": "Some of these results are doubtful; see the notes after them.", "structure": {"cell": {"a": 11.068, "b": 9.657, "c": 6.567, "beta": 77.11}, "sites": [["Ag", "2a", 0, 0, 0], ["Ag", "4b", 0.2002, 0.2802, 0.8513], ["Pu", "2a", 0.6996, 0, 0.3634], ["Br", "2a", 0.2313, 0, 0.8319], ["Br", "2a", 0.5556, 0, 0.0701], ["Br", "2a", 0.8563, 0, 0.6448], ["Br", "4b", -0.1491, 0.2123, 0.1548], ["Br", "4b", 0.0525, 0.2924, 0.566]], "relaxed_in": "r²SCAN+rVV10", "starting_structure": "a calculated one from the Alexandria database"}, "values": {"magnetic_order": "antiferromagnetic", "kind_of_order_is_decided_in_this_method": true, "net_moment_μB_per_formula_unit": 0.0, "site_moments_μB": {"Pu": [4.09, -4.09], "Br2": [0.04, -0.04], "Br3": [0.03, -0.03], "Br5": [0.04, -0.04], "Br4": [0.03, -0.03]}, "with_spin_orbit": {"sizes_of_spin_moments_μB": {"Pu": 3.88}}, "without_it_on_the_same_k_points": {"sizes_of_spin_moments_μB": {"Pu": 4.09}}, "list_of_orders": [{"order": "the ground state's order (spins opposed in none of the Pu–Pu pairs at 6.57 Å and all at 7.34 Å)", "energy_meV_per_magnetic_atom": -1.3}, {"order": "spins opposed in none of the Pu–Pu pairs at 6.57 Å and half at 7.34 Å", "energy_meV_per_magnetic_atom": -0.7}, {"order": "spins opposed in all of the Pu–Pu pairs at 6.57 Å and half at 7.34 Å", "energy_meV_per_magnetic_atom": -0.4}, {"order": "spins opposed in all of the Pu–Pu pairs at 6.57 Å and all at 7.34 Å", "energy_meV_per_magnetic_atom": -0.2}, {"order": "parallel spins", "energy_meV_per_magnetic_atom": 0}]}, "ground_state": {"method": "r²SCAN+rVV10", "program": "dft", "energy_above_hull_meV_per_atom": 61}, "notes_on_the_results": {"notes": ["By their coarse meshes of k-points, the list's energies can be several meV off.", "The crystal's relaxation moved far from the starting structure.", "Spins are parallel out to 6.57 Å, and opposed in all of the Pu–Pu pairs at 7.34 Å and in all at 8.99 Å. The spins form alternating (100) layers, 5.4 Å apart. With its spins parallel, the net moment is 4.00 μB per formula unit, which counts the spin outside the spheres too.", "This is the lowest state found from ten collinear starts. The list's distances and energies, per Pu, are from rougher runs with fewer k-points, on the structure relaxed from parallel spins. With the full k-points, and relaxed only where that promised a gain, this state lies 1.2 meV per Pu below parallel spins. Relaxing this order promised next to no gain, so its structure is the one to which the parallel start relaxed. The list leaves out further states, from +1.1 up."]}}